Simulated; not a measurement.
{"formula": "Sc4IrAg3", "space_group": "P4/mmm", "property": "optical response and colour of a metal", "method": {"name": "r²SCAN", "program": "dft", "known_error": "In our tests on 21 metals, its reflectance near 633 nm missed the measured one by 4 percentage points in the median, but by 19 to 28 in copper, TiN and AuAl₂, and in an earlier test by 38 in VN."}, "notes": ["The spectrum is that of independent particles, without local fields or spin–orbit coupling. The free electrons' damping isn't calculated, but taken as 0.1 eV. The transitions between bands are smeared by 0.1 eV, and their lifetimes, which would smooth peaks and dips, are left out.", "A reflectance is a flat surface's at normal incidence, and the colour is that of its mirror reflection in daylight. They and ε are means over polarisations. The film is free-standing and has that mean ε, and the sunlight is AM1.5G. The sphere is far smaller than the wavelength, and a value for a range is a mean over photon energy.", "r²SCAN puts the filled d bands of Ag too high, so any transitions from them begin too low, in a true metal by some tenths of an eV.", "The lowest plasmon is taken as the first energy at which ε₁ rises through zero with an ε₂ under 2, or under 5 if that zero is sharp. The strongest peak of energy loss can lie far higher. Over 8 eV ε₁ often grazes zero, so the plasmon can be many eV wide, and another zero could have counted. Its energy hasn't been tested against measurement."], "values": {"unscreened_plasma_energy_of_free_electrons_eV": 5.18, "least_unscreened_plasma_energy_over_polarisations_eV": 5.09, "polarisation_of_plasmon_and_onset": "none, as they are those of the mean ε", "lowest_plasmon_eV": 11.53, "interband_onset_eV": null, "reflectance_percent": {"450 nm": 34, "550 nm": 35, "633 nm": 47, "650 nm": 50}, "permittivity_at_633_nm": {"ε1": -2.8, "ε2": 7.3}, "interband_ε2": {"0.5 eV": 43, "0.75 eV": 18, "1 eV": 12, "1.25 eV": 8.9, "1.5 eV": 8.0, "2 eV": 6.7, "3 eV": 8.0, "5 eV": 7.0}, "plasmonic_quality_−ε1/ε2_at_633_nm": 0.38, "colour_CIELAB": {"L*": 67, "a*": 8, "b*": 4, "C*": 9}, "sunlight_absorbed_by_an_opaque_piece_percent": 42, "daylight_through_a_10_nm_film_percent": 50, "width_of_hyperbolic_range_eV": 0.0, "absorption_of_a_small_sphere_in_water_um2_per_um3": {"400 to 700 nm": 25, "700 to 1350 nm": 9.5}, "mean_interband_ε2_from_800_to_2500_nm": 15}, "structure": {"cell": {"a": 3.309, "c": 13.901}, "sites": [["Sc", "2g", 0, 0, 0.1118], ["Sc", "2g", 0, 0, 0.3709], ["Ir", "1c", 0.5, 0.5, 0], ["Ag", "1d", 0.5, 0.5, 0.5], ["Ag", "2h", 0.5, 0.5, 0.2435]], "relaxed_in": "r²SCAN", "starting_structure": "a calculated one from the Alexandria database"}, "ground_state": {"method": "r²SCAN", "program": "dft", "energy_above_hull_meV_per_atom": 27, "magnetic_order": "none"}, "notes_on_the_results": {"notes": ["The free electrons' plasma energy is 5.18 eV (5.2 across c and 5.1 along c). The mean ε₁ first rises through zero at 2.18 eV, but with an ε₂ of 7.0 that is too damped to count as a plasmon. The lowest zero that is sharp, or has little loss, is the plasmon at 11.53 eV.", "Up to 8 eV, the mean ε₂ of the transitions between bands has local peaks of 11 at 4.5 eV and 8.5 at 6.5 eV. It is already over 1 at 0.3 eV, the lowest energy that is looked at, so no onset is given. A clear window, in which it stays under 1 just above the plasmon, is looked for only where the plasmon lies under 5 eV.", "At 633 nm, depending on the polarisation, it reflects 46% across c and 50% along c, a contrast of 4 points.", "Between 0.5 and 5 eV, a small sphere of it in water absorbs with its most prominent peak at 2.03 eV, where its cross-section for each volume is 30 μm² per μm³ and ε is −2.4 + 6.6i for the polarisation that absorbs most. By 5 eV that cross-section has risen further, to 63. The sphere's plasmon needs ε₁ near −3.5 and a small ε₂.", "From 4.94 eV to 5.21 eV, ε₁ is negative for one polarisation and positive for another, and that is the widest of several such stretches. But to count as hyperbolic it has to be larger in size than ε₂ in both, and no such range is 0.05 eV wide. Within that stretch it comes nearest at 5.10 eV, where ε is 0.89 + 6.8i across c and −0.83 + 6.5i along c.", "The remaining notes are on the crystal's structure and ground state.", "Another structure of this formula, one built by analogy with a form of Sc₄Ag₃In, in space group R-3m, lies 21 meV per atom below the crystal."]}, "run_times": {"this_property": ["r²SCAN single point with independent-particle optics (8 atoms, 392 k-points, 133 bands, k·p interpolation between the k-points): 80 s on 4 vCPUs (AMD EPYC)."]}}